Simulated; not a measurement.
{"formula": "Cd2B2O5", "space_group": "P-1", "property": "point defect", "of": {"defect": "Si on B's site", "site": ["B", "2i", 0.3284, 0.3274, 0.656]}, "method": {"name": "r²SCAN supercell at one k-point, searched from several starting structures in PBEsol, corrected for its size, and set against HSE06's band edges", "program": "VASP 6.6.1, with our DFT code for the band edges and the permittivity, and pydefect 0.10.1 for the correction"}, "notes": ["The remaining notes are on the crystal's structure and ground state.", "The gap in r²SCAN is typically 20 to 30% too narrow, by our tests."], "caution": "Some of these results are doubtful; see the notes after them.", "structure": {"cell": {"a": 3.45, "b": 6.372, "c": 9.965, "alpha": 105.72, "beta": 90.78, "gamma": 91.82}, "sites": [["Cd", "2i", 0.2257, 0.3473, 0.0924], ["Cd", "2i", 0.2495, 0.7764, 0.6255], ["B", "2i", 0.3227, 0.8745, 0.1813], ["B", "2i", 0.3284, 0.3274, 0.656], ["O", "2i", 0.2007, 0.0802, 0.1981], ["O", "2i", 0.2569, 0.2922, 0.5177], ["O", "2i", 0.2713, 0.705, 0.0645], ["O", "2i", 0.2737, 0.524, 0.7495], ["O", "2i", 0.4767, 0.1527, 0.6999]], "relaxed_in": "r²SCAN", "starting_structure": "a measured one from the Crystallography Open Database"}, "values": {"host_band_gap_eV": 4.36, "stable_charges": [1, -1], "transition_levels": [{"charges": "+1/-1", "above_valence_band_eV": 3.97, "below_conduction_band_eV": 0.39}], "formation_energy_with_fermi_level_at_valence_band_top_eV": {"+1": -1.63, "-1": 6.3}, "formation_energy_with_fermi_level_in_mid_gap_eV": 0.54, "growth_for_these_energies": {"favours_the_defect": "most", "chemical_potentials_from_elements_at_0_K_eV": {"Si": -3.77, "B": -2.54}, "in_equilibrium_with": ["elemental Cd", "solid CdB₄O₇ from the Materials Project", "solid CdSiO₃ from the Materials Project"]}}, "ground_state": {"method": "r²SCAN", "program": "our DFT code", "energy_above_hull_meV_per_atom": 0, "magnetic_order": "none"}, "notes_on_the_results": {"notes": ["Charges from +1 to −1 were calculated, in a supercell of 90 atoms whose images lie 9.5 Å apart. There, at one mean-value k-point, away from Γ, VASP relaxed ten defect structures with PBEsol, and then, with r²SCAN, the best at each charge that the defect held. A relaxation stops, often at its first step in the second functional, once it is predicted to gain under 4 meV more in the first or 8 meV in the second, and that gain is counted. One that runs out of steps may have up to 50 meV left. The size correction (after Kumagai and Oba) uses a static permittivity of 7.3 to 11.0 by axis. Of two sites it is on the one that is lowest at a charge of +1, by 0.16 eV in PBEsol. Its other charges were started only there, and on another site its levels may differ.", "Aligned by the mean electrostatic potential, HSE06's valence-band top lies 0.82 eV below r²SCAN's, and its conduction-band bottom 0.38 eV above r²SCAN's, whose gap is 3.16 eV with the supercell's settings. Unless it is said below, a deep level stays put while those edges move, so its depth changes by that edge's shift.", "The level (+1/−1) takes more than one electron at once (negative U), and there the charge 0 lies 0.31 eV higher by a hydrogen-like estimate.", "At a charge of +1, it has 4 O at 1.57 to 1.73 Å, where B had 3 O at 1.35 to 1.41 Å, and lies 0.5 Å off the site, and one O atom has moved 1.0 Å towards the defect's site. At a charge of −1, it has 3 O at 1.63 to 1.68 Å, where B had 3 O at 1.35 to 1.41 Å, and lies 0.6 Å off the site.", "O₂ is taken as no richer than at 1000 K and 1 bar, and all else is at 0 K. With the Fermi level less than 1.63 eV above the valence-band top its energy is below zero, so it would form until it had pushed the Fermi level back. The supercell's shape and volume were held, and the strain around this Si reaches its images, so the formation energies may be too high or too low.", "Only the nearest neighbours are listed, so longer bonds may be left out. HSE06 often makes so wide a gap too narrow, by a few tenths of an eV or, in the widest, by over 2 eV, so levels may lie further from one edge or both than is given, and one just inside the true gap may be missed. The edges' error also passes into the formation energies of charged states, and of those with a shallow or localised carrier."], "on_the_method": {"known_error": "Twenty donors' levels were 0.15 eV from measured ones on average, but the seven deeper than 0.1 eV were 0.4 off and the worst 1.4; formation energies were 0.5 eV off for Schottky and Frenkel pairs, nearly all in halides, and a like calculation of neutral oxygen vacancies was 0.8 eV off."}}, "run_times": {"this_property": ["Our DFT code, r²SCAN single point (18 atoms, 48 k-points): 14 s on 4 vCPUs (Intel Xeon 6975P-C).", "Our DFT code, HSE06 single point with band energies (18 atoms, 30 k-points, bands at 1 k-point): 91 s on 16 vCPUs (Intel Xeon).", "Our DFT code, r²SCAN single point with band energies (18 atoms, 96 k-points, bands at 4 k-points): 32 s on 4 vCPUs (Intel Xeon 6975P-C).", "Our DFT code, r²SCAN DFPT Γ-point phonons, permittivity and Born charges with their ground state (18 atoms, 48 k-points, further k-points of its own for the field's response): 6 s on one H100 GPU.", "pydefect, finite-size charge corrections, 9 runs: 2 to 3 s each on 4 vCPUs (AMD EPYC), summing to 20 s.", "Its runs, timed or not, include those on the perfect crystal, and any on an element, but not those behind its hull of competing phases."]}}